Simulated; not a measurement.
{"formula": "BaGa4", "space_group": "I4/mmm", "property": "Seebeck coefficient against doping and temperature", "of": {"carriers": "holes"}, "method": {"name": "Boltzmann equation at a constant relaxation time, on r²SCAN's bands with spin–orbit coupling", "program": "The DFT code and BoltzTraP2 26.3.1", "known_error": "In our tests on six undoped semimetals at 300 K, it had the wrong sign in four, and missed the measured coefficients by 9 to 177 μV/K. In later tests with the DFT code on ScAs and WSi₂, whose bands overlap by over 1 eV, it had the right signs, and missed their small coefficients by up to 7 μV/K. Our only test on a doped crystal whose bands overlap by over 0.1 eV in r²SCAN was Cu₃SbSe₄, which is really a semiconductor, and there it missed measured coefficients by up to 340 μV/K."}, "notes": ["Each mass is that of one parabolic band with as many holes and the same conductivity or Seebeck coefficient. Those are of the holes alone, and count the undoped crystal's own among them.", "The values without an axis are for grains of all orientations side by side.", "While one sign of carrier conducts, the coefficient depends on how the relaxation time changes with energy, and not on its length. The second set of values has scattering in proportion to the density of states, which in doped crystals missed measurements by more, nearly always falling short, and sometimes had the wrong sign. Among undoped semimetals it had the measured sign in CoSi, NbP, NbAs, TaAs and ScAs, but on r²SCAN's bands not in Fe₂VAl.", "Doping only moves the Fermi level in the static crystal's bands, which is crude at 10²¹ per cm³. Phonon drag and polarons are left out, and whether the crystal can be so doped or so heated isn't calculated."], "caution": "Some of these results are doubtful; see the notes after them.", "structure": {"cell": {"a": 4.574, "c": 10.685}, "sites": [["Ba", "2a", 0, 0, 0], ["Ga", "4d", 0, 0.5, 0.25], ["Ga", "4e", 0, 0, 0.378]], "relaxed_in": "r²SCAN", "starting_structure": "a measured one from the Crystallography Open Database"}, "values": {"seebeck_coefficient_microvolt_per_K": null}, "ground_state": {"method": "r²SCAN", "program": "dft", "energy_above_hull_meV_per_atom": 0, "magnetic_order": "none"}, "notes_on_the_results": {"notes": ["The interpolation misses further points by about 18 meV, which is more than our check allows. So the figures are only a guide, and aren't counted as this crystal's values.", "The undoped crystal's own electrons and holes change the coefficient by 10 μV/K or more up to 10²¹ per cm³ at 300 K, up to 10²¹ at 600 K and up to 10²¹ at 900 K, and the second set's often at heavier doping and lower temperature too. Those values, of which some even have their sign reversed, hang on the overlap, and on giving electrons and holes the same relaxation time. r²SCAN can close a real gap.", "The bands have an overlap of 1.42 eV, against an overlap of 1.12 eV without spin–orbit coupling. A narrow gap or an overlap can change much with the method, and these results with it.", "Within 0.3 eV of their top, the valence bands have maxima at a point near k = (0.07, 0.07, 1) (4 valleys) and at a point near k = (0, 0, 0.62) (2 valleys, 0.04 eV lower). Here k is in the reciprocal axes of the conventional cell. Valleys with a barrier of under 15 meV between them count as one.", "BoltzTraP2 interpolated the bands from 766 k-points that symmetry leaves distinct, and misses further points in and around the overlap by about 18 meV.", "If the real crystal has a gap, even HSE06 may leave it too narrow or closed, since the structure was relaxed without one, which can move the bonds that set it.", "The undoped values hang on the overlap, and the coefficient above all on the assumption that electrons and holes have the same relaxation time.", "The highest power factor is sought among the dopings of 10¹⁷ to 10²¹ per cm³ that give the coefficient the carriers' own sign, and leave the Fermi level within 0.5 eV of the overlap. At 300 K it is still rising at one of those limits. At 600 and 900 K there is no such doping. At 300 K its coefficient is under 100 μV/K in size, so the carriers' own conduction of heat would leave a poor thermoelectric."]}, "run_times": {"this_property": ["r²SCAN+SOC single point with band energies, 4 runs (5 atoms, 512 k-points): from 11 s (bands at 48 k-points) to 27 s (bands at 270 k-points) on 16 vCPUs (AMD EPYC), summing to 83 s.", "BoltzTraP2, band interpolation and Boltzmann transport (5 atoms, 7 bands, 766 irreducible k-points): 28 s on 4 vCPUs (AMD EPYC).", "BoltzTraP2, band interpolation and search for valleys (5 atoms, 7 bands, 766 irreducible k-points): 24 s on 4 vCPUs (AMD EPYC).", "Together these used 26 vCPU-minutes."]}}